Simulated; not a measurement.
{"subject": "ZnSe with I on 6.25% of the Se sites (1.4×10²¹ cm⁻³)", "series": ["Dopants on 6.25% of the Se sites of ZnSe (1.4×10²¹ cm⁻³)", "I on Se in ZnSe"], "host": {"name": "ZnSe", "space_group": "F-43m", "conventional_vectors_ang": {"a": [5.667, 0.0, 0.0], "b": [0.0, 5.667, 0.0], "c": [0.0, 0.0, 5.667]}, "about": "Its lattice was relaxed beforehand in our DFT code, with r²SCAN.", "conduction_edge_at": "Γ", "valence_edge_at": "Γ"}, "cell": {"about": "One neutral dopant in a periodic cell with the undoped lattice, so the dopants form an ordered array, all of them substitutional, with no pairs, clusters or compensating defects. It doesn't show whether so much can be dissolved, or how much of it would be active in a real sample. In particular, one neutral dopant can't form a negative DX centre by taking another's electron.", "formula": "Zn16Se15I", "nearest_dopants_apart_ang": 9.8, "vectors_ang": [[-5.667, 5.667, 5.667], [5.667, -5.667, 5.667], [5.667, 5.667, -5.667]]}, "structure": {"method": "r²SCAN in VASP 6.6.1 (our patched build), on a k-mesh of 3×3×3, through Γ, with our own optimiser. PBEsol first relaxed 6 starts with no symmetry in a cell of 64 atoms: the dopant on its site, with its neighbours moved out or in, with a bond broken in either of two ways, and shaken. r²SCAN then relaxed the lowest few there, each with the symmetry that it nearly had, and the best once more with no symmetry and a bond stretched. The lowest, and up to three others that might be lower at this concentration, were then relaxed in this cell. A form with less symmetry is taken only if it's lower by about 0.03 eV. In r²SCAN, a dopant whose valence differs from the replaced atom's began with a moment, and unless one is given lost it, or was lower without it. A hybrid's own relaxation, which wasn't run, might trap a carrier that this leaves free.", "site": "Se site, beside 4 Zn", "point_group": "-43m", "keeps_the_site's_symmetry": true, "dopant's_move_ang": 0.0, "bonds_ang": ["Zn 2.791", "Zn 2.791", "Zn 2.791", "Zn 2.791"], "the_replaced_atom's_bonds_ang": ["Zn 2.454", "Zn 2.454", "Zn 2.454", "Zn 2.454"], "atoms_near_the_dopant_ang": ["I 0.000 0.000 0.000", "Zn -1.612 -1.612 -1.612", "Zn 1.612 1.612 -1.612", "Zn 1.611 -1.611 1.611", "Zn -1.612 1.612 1.611", "Se -0.021 -2.858 2.858", "Se -0.021 2.858 -2.858", "Se -2.858 -0.021 2.858", "Se 2.858 2.858 0.021", "Se 2.858 0.021 2.858", "Se -2.858 2.858 -0.021", "Se 0.021 2.858 2.858", "Se 0.021 -2.858 -2.858", "Se 2.858 -0.021 -2.858", "Se 2.858 -2.858 -0.021", "Se -2.858 0.021 -2.858", "Se -2.858 -2.858 0.021"]}, "lattice_strain": {"method": "r²SCAN in VASP 6.6.1 (our patched build): the doped cell's stress, less the undoped cell's and corrected for the plane waves' cutoff and the forces left on its atoms, over the host's stiffness. This is the strain that would free the cell, to first order, averaged over the dopant's orientations. It includes the free carriers' own effect. The bands below are at the undoped lattice, and the gap's further change is the undoped host's under this strain, in r²SCAN.", "known_error": "Against measured lattices, for 17 dopants in Si, Ge, diamond, GaAs, GaSb and two oxides, the median error in the strain over the dopants' density was 0.25 Å³, or 9%, with every sign right, which passed our check. In those oxides, Nb's in SrTiO₃ was 1% too large, and Sn's in In₂O₃ 37% too small. It has no layered host. ", "mean_linear_strain_percent": 1.113, "linear_strain_over_the_dopants'_density_ang3": 8.1, "gap's_further_change_eV": -0.143}, "bands": {"method": "Each method is a self-consistent run in VASP 6.6.1 (our patched build) on the structure above, with a Gaussian smearing of 0.08 eV and no spin–orbit coupling. Our own script unfolds its orbitals by projecting them on the host's Bloch states. A doped cell's band edge is where most of the weight of the host's edge state has gone, so the dopant's own states may lie in the gap beyond it. Where the dopant splits degenerate states, an edge or valley is the mean of those that fold onto one k-point of the cell. Changes are from the same cell with no dopant, and an edge's own shift is against the mean potential at the cores of the host's atoms beyond the dopant's neighbours. A share on an atom is that of the weight within all the atoms' spheres. Carriers count as free where over half of their orbital (or 35%, if that gives a whole number of them) lies on the host's few states nearest the edge, or nearly all on its nearest dozen, and the edge itself holds some. Two filled orbitals that share one such state evenly count as one. The plane waves reach 430 eV, with the PAW files I_GW, Se_GW and Zn_GW. The undoped host's Fermi surface for that many carriers comes from fine k-meshes of its primitive cell, in the same method, at 0 K, and gives the rigid bands' values. The unfolded band's shift and slope at 4 pairs of k-points then give the values with the dopant, and those with the same carriers in a uniform background in its place. Those points lie away from the array's Bragg planes, on HSE06's surface for the nearest of 0.5, 1, 2 or 3 carriers in the cell. An ordered array also slows an orbital just by mixing in the host's states that it folds nearby, as a random alloy wouldn't. So the slope is divided by that which the same mixture of up to 14 of the nearest would have in the rigid bands. The Fermi level and the edges keep the array's repulsion between those states, except among nearly level ones, whose mean is taken. The optical mass is ne²/ε₀ωp², with ωp unscreened, so a measured plasma edge lies lower by about √ε∞. It has no enhancement by phonons. None of these functionals has the carriers' dynamical screening, which narrows a real doped crystal's gap, and only the hybrid has part of their exchange. The absorption edge is the lowest vertical transition that the carriers don't block, whether or not it's allowed, with no excitons or band tails. The band that holds no carriers is taken to shift as its edge does. The array folds host states near the conduction edge onto each other, and the dopant's self-consistent potential mixes them. The scattering potential is the root-mean-square matrix element between those that first become nearly level, about 1.25 eV from the edge and 1.11 Å⁻¹ apart, times the cell's volume. Where a second band is nearly level at the same wavevector, the mean includes the element with it too, which may be zero by symmetry. In the Born approximation the rate of scattering between them goes as its square. It isn't a mobility, and says nothing of scattering between other states. It's left out where the dopant mixes them strongly with further levels.", "known_error": "The masses missed our check against measured plasma energies: for 10 pairs of host and dopant, HSE06's median error was 32%, and the meta-GGAs' 19 to 34%. In HSE06, Mo in In₂O₃ got no mass, and counts as a miss. P in Ge was within 1%, Sn in In₂O₃ about 10% too light, C in GaAs 45% too heavy, and Nb in SrTiO₃ 65% too light. Two labs' masses for Al in ZnO themselves differ by a factor of 1.8. The rise of the absorption edge, or of the Fermi level over the valence edge, missed our check: for 10 donors in oxides and GaN, HSE06's was always above the measured one, by a median of 0.24 eV, or 82%, and the meta-GGAs' by 0.23 to 0.29 eV. It had the right order in 39 of the 41 pairs of one lab's samples that differ by over 0.05 eV. The gap's narrowing by carriers missed our check: for Si in β-Ga₂O₃ and Zn in GaAs, HSE06 gave only about 12% of that inferred from measurements, and the meta-GGAs about 5%. In our tests on F in ZnO and Al in Si, a cutoff of 620 eV with finer grids moved the meta-GGAs' change of gap, Fermi level and mass by at most 1%. For Al in 54 atoms of Si, a finer k-mesh moved HSE06's by 3%, 1% and under 1%. The array's shape matters. For 147 dopants in two shapes of cell, scaled to one concentration, r²SCAN's change of gap differed by a median of 0.012 eV (28% of it), and for one in ten by over 0.04 eV, or more than its own size. Between two shapes of cell, for 120 donors and acceptors in r²SCAN, the dopant's effect on the Fermi level differed by a median of 0.006 eV (2% of its depth), and for one in ten by over 0.04 eV (9%). Its effect on the mass differed by under 4% of the mass for nine in ten. ", "HSE06, a screened hybrid": {"k_mesh": "2×2×2, shifted off Γ", "spin": "It was run without spin.", "outcome": "Each dopant gives 1 free electron to the host's conduction band, or 1.4×10²¹ cm⁻³.", "undoped_gap_eV": 2.377, "gap_change_eV": -0.052, "conduction_edge": {"shift_eV": -0.15, "weight_kept_percent": 96, "on_the_dopant_percent": 1.8}, "valence_edge": {"shift_eV": -0.098, "weight_kept_percent": 97, "on_the_dopant_percent": 3.5}, "free_electrons": {"with_the_dopant": {"fermi_level_above_the_conduction_edge_eV": 1.438, "fermi_level_above_the_valence_edge_eV": 3.764, "absorption_edge's_rise_eV": 1.515, "optical_mass_in_electron_masses": 0.386, "unscreened_plasma_energy_eV": 2.21}, "undoped_in_a_uniform_background": {"gap_change_eV": -0.135, "fermi_level_above_the_conduction_edge_eV": 1.482, "absorption_edge's_rise_eV": 1.475, "optical_mass_in_electron_masses": 0.387, "unscreened_plasma_energy_eV": 2.21}, "undoped_with_rigid_bands": {"fermi_level_above_the_conduction_edge_eV": 1.405, "absorption_edge's_rise_eV": 1.533, "optical_mass_in_electron_masses": 0.395, "unscreened_plasma_energy_eV": 2.19, "states_at_the_fermi_level_per_eV_cm3": 5.7e+21}}, "band_at_the_fermi_surface": {"slope_over_the_undoped_band's": 1.02, "at_each_pair_of_k_points": [0.99, 1.0, 1.04, 1.04], "with_only_the_seven_nearest_put_down_to_the_array": 1.02, "with_the_array's_own_slowing": 1.0, "weight_kept_percent": 95, "on_the_dopant_percent": 2.3, "mostly_in_its_shell": "p", "on_the_replaced_atom_when_undoped_percent": 2.7}, "scattering_potential_for_electrons_eV_ang3": 25.0}, "r²SCAN, a meta-GGA": {"k_mesh": "6×6×6, shifted off Γ", "spin": "It was run without spin.", "outcome": "Each dopant gives 1 free electron to the host's conduction band, or 1.4×10²¹ cm⁻³.", "undoped_gap_eV": 1.85, "gap_change_eV": 0.047, "conduction_edge": {"shift_eV": -0.035, "weight_kept_percent": 96, "on_the_dopant_percent": 1.7}, "valence_edge": {"shift_eV": -0.082, "weight_kept_percent": 96, "on_the_dopant_percent": 3.3}, "free_electrons": {"with_the_dopant": {"fermi_level_above_the_conduction_edge_eV": 1.312, "fermi_level_above_the_valence_edge_eV": 3.209, "absorption_edge's_rise_eV": 1.482, "optical_mass_in_electron_masses": 0.406, "unscreened_plasma_energy_eV": 2.16}, "undoped_in_a_uniform_background": {"gap_change_eV": -0.029, "fermi_level_above_the_conduction_edge_eV": 1.354, "absorption_edge's_rise_eV": 1.448, "optical_mass_in_electron_masses": 0.406, "unscreened_plasma_energy_eV": 2.16}, "undoped_with_rigid_bands": {"fermi_level_above_the_conduction_edge_eV": 1.35, "absorption_edge's_rise_eV": 1.474, "optical_mass_in_electron_masses": 0.408, "unscreened_plasma_energy_eV": 2.16, "states_at_the_fermi_level_per_eV_cm3": 6e+21}, "rigid_bands'_change_with_spin_orbit_coupling": {"fermi_level's_depth_eV": 0.0, "optical_mass_percent": 0}}, "band_at_the_fermi_surface": {"slope_over_the_undoped_band's": 1.0, "at_each_pair_of_k_points": [1.0, 1.0, 1.01, 1.01], "with_only_the_seven_nearest_put_down_to_the_array": 1.0, "with_the_array's_own_slowing": 0.98, "weight_kept_percent": 95, "on_the_dopant_percent": 2.3, "mostly_in_its_shell": "p", "on_the_replaced_atom_when_undoped_percent": 2.7}, "scattering_potential_for_electrons_eV_ang3": 29.0}, "TASK, a meta-GGA made for band gaps": {"k_mesh": "6×6×6, shifted off Γ", "spin": "It was run without spin.", "outcome": "Each dopant gives 1 free electron to the host's conduction band, or 1.4×10²¹ cm⁻³.", "undoped_gap_eV": 2.808, "gap_change_eV": -0.02, "conduction_edge": {"shift_eV": -0.1, "weight_kept_percent": 94, "on_the_dopant_percent": 1.4}, "valence_edge": {"shift_eV": -0.08, "weight_kept_percent": 96, "on_the_dopant_percent": 3.0}, "free_electrons": {"with_the_dopant": {"fermi_level_above_the_conduction_edge_eV": 1.196, "fermi_level_above_the_valence_edge_eV": 3.984, "absorption_edge's_rise_eV": 1.304, "optical_mass_in_electron_masses": 0.421, "unscreened_plasma_energy_eV": 2.12}, "undoped_in_a_uniform_background": {"gap_change_eV": -0.075, "fermi_level_above_the_conduction_edge_eV": 1.226, "absorption_edge's_rise_eV": 1.278, "optical_mass_in_electron_masses": 0.425, "unscreened_plasma_energy_eV": 2.11}, "undoped_with_rigid_bands": {"fermi_level_above_the_conduction_edge_eV": 1.207, "absorption_edge's_rise_eV": 1.334, "optical_mass_in_electron_masses": 0.429, "unscreened_plasma_energy_eV": 2.1, "states_at_the_fermi_level_per_eV_cm3": 6.3e+21}}, "band_at_the_fermi_surface": {"slope_over_the_undoped_band's": 1.02, "at_each_pair_of_k_points": [1.0, 1.0, 1.03, 1.03], "with_only_the_seven_nearest_put_down_to_the_array": 1.02, "with_the_array's_own_slowing": 0.99, "weight_kept_percent": 94, "on_the_dopant_percent": 2.2, "mostly_in_its_shell": "p", "on_the_replaced_atom_when_undoped_percent": 2.7}, "scattering_potential_for_electrons_eV_ang3": 33.0}, "LAK, a meta-GGA made for gaps and bonding": {"k_mesh": "6×6×6, shifted off Γ", "spin": "It was run without spin.", "outcome": "Each dopant gives 1 free electron to the host's conduction band, or 1.4×10²¹ cm⁻³.", "undoped_gap_eV": 2.324, "gap_change_eV": 0.053, "conduction_edge": {"shift_eV": -0.026, "weight_kept_percent": 96, "on_the_dopant_percent": 1.7}, "valence_edge": {"shift_eV": -0.079, "weight_kept_percent": 96, "on_the_dopant_percent": 3.2}, "free_electrons": {"with_the_dopant": {"fermi_level_above_the_conduction_edge_eV": 1.192, "fermi_level_above_the_valence_edge_eV": 3.569, "absorption_edge's_rise_eV": 1.365, "optical_mass_in_electron_masses": 0.41, "unscreened_plasma_energy_eV": 2.15}, "undoped_in_a_uniform_background": {"gap_change_eV": -0.012, "fermi_level_above_the_conduction_edge_eV": 1.235, "absorption_edge's_rise_eV": 1.343, "optical_mass_in_electron_masses": 0.411, "unscreened_plasma_energy_eV": 2.15}, "undoped_with_rigid_bands": {"fermi_level_above_the_conduction_edge_eV": 1.238, "absorption_edge's_rise_eV": 1.358, "optical_mass_in_electron_masses": 0.411, "unscreened_plasma_energy_eV": 2.15, "states_at_the_fermi_level_per_eV_cm3": 6.2e+21}}, "band_at_the_fermi_surface": {"slope_over_the_undoped_band's": 1.0, "at_each_pair_of_k_points": [1.0, 1.0, 1.0, 1.0], "with_only_the_seven_nearest_put_down_to_the_array": 1.0, "with_the_array's_own_slowing": 0.97, "weight_kept_percent": 94, "on_the_dopant_percent": 2.3, "mostly_in_its_shell": "p", "on_the_replaced_atom_when_undoped_percent": 2.7}, "scattering_potential_for_electrons_eV_ang3": 28.0}, "agreement": "The methods agree on the number of free carriers. At the undoped lattice the gap narrows in HSE06 and TASK, and widens in r²SCAN and LAK. Against the rigid bands', the optical mass changes by no more than 8% in HSE06, r²SCAN, TASK and LAK."}, "run_times": ["PBEsol relaxation of a doped cell in VASP, 6 runs (64 atoms): 405 to 924 s each on 8 vCPUs (AMD EPYC).", "r²SCAN relaxation of a doped cell in VASP, 2 runs (64 atoms): 1,094 to 5,227 s each on 32 vCPUs (Intel Xeon).", "r²SCAN relaxation of a doped cell in VASP (32 atoms): 817 s on 8 vCPUs (AMD EPYC).", "r²SCAN bands of the doped cell in VASP (32 atoms): 576 s on 16 vCPUs (AMD EPYC).", "r²SCAN stress of the doped cell in VASP (32 atoms): 691 s on 16 vCPUs (AMD EPYC).", "r²SCAN stress of the undoped cell in VASP (32 atoms): 493 s on 16 vCPUs (AMD EPYC).", "r²SCAN bands of the undoped cell in VASP (32 atoms): 523 s on 16 vCPUs (AMD EPYC).", "r²SCAN bands of the undoped cell with carriers in a uniform background in VASP (32 atoms): 524 s on 16 vCPUs (AMD EPYC).", "TASK bands of the doped cell in VASP (32 atoms): 865 s on 16 vCPUs (AMD EPYC).", "TASK bands of the undoped cell in VASP (32 atoms): 653 s on 16 vCPUs (AMD EPYC).", "TASK bands of the undoped cell with carriers in a uniform background in VASP (32 atoms): 397 s on 16 vCPUs (AMD EPYC).", "LAK bands of the doped cell in VASP (32 atoms): 692 s on 16 vCPUs (AMD EPYC).", "LAK bands of the undoped cell in VASP (32 atoms): 620 s on 16 vCPUs (AMD EPYC).", "LAK bands of the undoped cell with carriers in a uniform background in VASP (32 atoms): 650 s on 16 vCPUs (AMD EPYC).", "HSE06 bands of the doped cell in VASP (32 atoms): 1,356 s on 32 vCPUs (AMD EPYC).", "HSE06 bands of the undoped cell in VASP (32 atoms): 1,000 s on 32 vCPUs (AMD EPYC).", "HSE06 bands of the undoped cell with carriers in a uniform background in VASP (32 atoms): 1,131 s on 32 vCPUs (AMD EPYC)."]}